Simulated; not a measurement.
{"film": "hydrogenated amorphous silicon carbide (SiC:H) with 42% H", "guest": "Ag", "charge": "0", "method": "Plane-wave PAW DFT in our DFT code, at Γ, in fixed periodic cells with one added atom of the guest. Many starts were proposed by a learned potential, and r²SCAN found every structure here, with a cutoff of 330 eV, coarse grids and a held total spin. Energies are single points at those structures, with a free spin and the program's search for lower electronic states, in r²SCAN, r²SCAN+rVV10 and PBEsol at 570 eV, and in HSE06 and DD-PBE0 at 510 eV. (The cutoffs are smooth, and the program's warnings quote their upper ends, 10% higher.) Another method may prefer another site, spin or path than r²SCAN's. DD-PBE0 is PBE0 with 1/ε∞ of exact exchange, here 0.24. A full shell with a wide gap was tested for a magnetic state only in r²SCAN. There is no spin–orbit coupling, and no thermal or zero-point term. A cell's highest filled and lowest empty Kohn–Sham levels are given where they lie at the guest, shifted for its images, which can put them outside the gap.", "cells": "The film is modelled by 5 periodic cells, with no surface, which were chosen from 12 for a low energy and a wide gap. Each was built from chosen groups, with no dangling bond, by Wooten, Winer and Weaire's bond switching on our own rough springs, at a chosen 1.95 g/cm³, so its chemistry is assumed, and a deposited film has more defects. The learned potential PET-MAD-S 1.6 then relaxed each, with or without a brief anneal, and kept whichever of 70 or more local disturbances lowered it, and r²SCAN+rVV10 relaxed it to zero stress. This record uses 3 of them.", "check_against_measurements": "This film and charge haven't been checked. In the method's main check, which it missed, singly charged ions' barriers in SiO₂ and As₂Se₃ were about a quarter too low. Six looser comparisons were from 56% too low to 31% too high, and four disputed or doubtful measurements were missed by factors of 2 to 9.", "known_errors": "Cells' barriers scatter by a median 21% of their mean. A missed chain leaves a barrier too high, and a missed site too low. Searched twice as hard from another seed, 11 barriers under 2.8 eV moved by a mean of 7% (37% at worst). Higher ones are usually too high: 11 moved by a mean of 12% (39% at worst), mostly downwards. The RPA, at r²SCAN's structures, differed from 113 full shells' barriers by a mean of 4%, and VASP's r²SCAN from 14 barriers by 1%. In cells four times as large, 9 barriers at charge +1 moved by a mean of 1.4%, and 3 other saddles weren't found again. Real films have rarer and deeper traps, and other defects, than a few small cells do.", "film_alone": {"atoms_in_a_cell": {"Si": 40, "C": 44, "H": 60}, "density_g_per_cm3": 1.98, "r²SCAN_permittivity_at_Γ_as_a_median_of_three_cells": {"static": 5.76, "optical": 4.25}, "gap_at_Γ_eV": {"r²SCAN": 3.09, "r²SCAN+rVV10": 3.06, "PBEsol": 2.67, "HSE06": 3.7, "DD-PBE0": 4.37}}, "definitions": "A cell's barrier is the highest top on the lowest chain of hops found that takes the guest from its lowest site to a site at least 10 Å away, and counts from the lowest site. The search, in r²SCAN, pulled the guest from the low sites in many directions, ran elastic bands between some of them, converged the saddles that mattered, and relaxed to both sides of each. The other methods were run only at the first site and r²SCAN's one or two highest tops, so they can miss their own highest. It's that atom's own barrier, with no field and no other defect. The charge is the whole cell's, and the barrier has no correction for its images. The film's strain energy is that of its atoms as they stand, with the guest taken away, over the untouched film. Its lasting change compares the last site with the first, each emptied and relaxed. Two of the film's atoms count as bonded up to 0.33 Å over their covalent radii's sum, unless both are Si, Ge, B or P and they share two or more N, O or C neighbours. A bond is listed as broken or made only if their distance also changes by over 0.5 Å, and a metal's contacts with metals, Si or Ge aren't listed.", "this_charge's_mean_energy_over_the_stablest_at_mid-gap_eV": {"r²SCAN": 0.19, "HSE06": 0.0}, "mean_barrier_eV": {"r²SCAN": 1.2, "r²SCAN+rVV10": 1.2, "PBEsol": 1.15, "HSE06": 1.21, "DD-PBE0": 1.21}, "methods_spread_percent_of_r²SCAN's": 5, "methods_agree_on_the_cells'_order": true, "rates": {"about": "log₁₀ of the rate a second of such a move, from each method's mean barrier, with an assumed prefactor of 10¹³ a second, no field, and the film and the charge unchanged. An error of 0.2 eV is 1.5 powers of ten at 400 °C.", "100 °C": {"r²SCAN": -3.2, "r²SCAN+rVV10": -3.2, "PBEsol": -2.5, "HSE06": -3.3, "DD-PBE0": -3.3, "r²SCAN's_slowest_and_fastest_cells": [-6.9, 3.1]}, "400 °C": {"r²SCAN": 4.0, "r²SCAN+rVV10": 4.0, "PBEsol": 4.4, "HSE06": 3.9, "DD-PBE0": 3.9, "r²SCAN's_slowest_and_fastest_cells": [2.0, 7.5]}}, "by_cell": {"cell 1": {"search": "142 pulls and 4 bands met 33 sites and 9 converged saddles, in 4,955 force calls, of which the last 3,752 gained little or nothing.", "barrier_eV": {"r²SCAN": 1.4, "r²SCAN+rVV10": 1.4, "PBEsol": 1.22, "HSE06": 1.41, "DD-PBE0": 1.41}, "r²SCAN": {"lowest_site": {"film's_bonds_changed": "none", "neighbours_Å": "H 2.04, H 2.29, H 2.34", "cell's_moment_μB": 1.0, "guest's_Hirshfeld_moment_μB": 0.48, "highest_filled_level": {"over_the_film's_valence_edge_eV": 1.47, "share_on_the_guest": 0.36}, "lowest_empty_level": {"over_the_film's_valence_edge_eV": 2.19, "share_on_the_guest": 0.34}, "film's_strain_energy_eV": 0.04, "atoms_within_3.6_Å_of_the_guest_xyz": "H 1.19 1.11 -1.23; H -2.22 -0.15 0.54; H 0.86 -1.15 1.85; H 0.98 -0.97 -2.19; H -1.49 -2.01 -1.44; H -0.83 0.96 2.67; H 1.12 1.79 2.13; H 2.82 0.74 0.76; H -0.88 2.55 -1.47; H 3.03 -0.30 -0.65; H -2.16 0.99 -2.22; Si -3.20 -0.43 -0.58; H -1.51 -0.64 2.87; H 1.36 3.04 0.12; Si 1.27 2.06 -2.42; H -2.55 2.21 0.58; C 1.34 -1.66 2.73; H 0.36 -3.39 0.90; C -0.99 0.17 3.40; C -2.59 -1.98 -1.47"}, "highest_top": {"distance_from_the_lowest_site_Å": 8.3, "film's_bonds_changed_since_then": "none", "neighbours_Å": "H 2.07, H 2.20, Si 2.92", "cell's_moment_μB": 1.0, "guest's_Hirshfeld_moment_μB": 0.43, "film's_strain_energy_eV": 0.75, "atoms_within_3.6_Å_of_the_guest_xyz": "H -0.11 -1.95 0.70; H 1.55 0.84 -1.33; H 0.29 0.37 2.35; H -2.23 -0.42 -0.84; H -1.68 1.60 0.71; C 1.05 1.73 -1.73; H -1.97 -1.34 1.24; C 0.59 -2.18 1.52; H 0.96 -2.00 -1.61; Si 0.07 2.87 -0.55; H 1.58 -2.25 1.07; C -1.70 2.48 0.05; Si 0.64 -0.97 2.93; C -2.66 0.05 -1.73; H 0.96 3.13 0.61; H -2.66 -0.13 2.30; C -2.72 -1.18 2.02; Si -2.60 1.95 -1.55"}, "hops": [{"top_eV": 1.2, "neighbours_at_the_top_Å": "H 1.95, H 1.98, H 2.06, C 2.49, Si 2.68", "next_site_eV": 0.01, "neighbours_there_Å": "H 2.12", "guest_moves_Å": 8.4, "film's_largest_move_Å": 0.1, "lesser_sites_passed": 1}, {"top_eV": 1.4, "neighbours_at_the_top_Å": "H 2.07, H 2.20, Si 2.92", "next_site_eV": 0.0, "neighbours_there_Å": "H 2.04, H 2.29, H 2.34", "guest_moves_Å": 8.3, "film's_largest_move_Å": 0.1, "lesser_sites_passed": 2}], "film's_bonds_changed_at_the_end": "none", "lasting_change_in_the_film_eV": 0.0}}, "cell 2": {"search": "9 paths that a learned potential proposed, 208 pulls (29 of them drawing together atoms of the film that had lost a bond) and 11 bands met 84 sites and 30 converged saddles, in 9,666 force calls, of which the last 3,690 gained little or nothing.", "barrier_eV": {"r²SCAN": 1.47, "r²SCAN+rVV10": 1.46, "PBEsol": 1.67, "HSE06": 1.43, "DD-PBE0": 1.44}, "r²SCAN": {"lowest_site": {"film's_bonds_changed": {"broken": {"Si–C": 2, "Si–H": 1}, "made": {"Si–Si": 1, "C–H": 1}}, "neighbours_Å": "H 1.87, H 1.98, Si 2.42", "cell's_moment_μB": 1.0, "guest's_Hirshfeld_moment_μB": 0.07, "lowest_empty_level": {"over_the_film's_valence_edge_eV": 1.34, "share_on_the_guest": 0.07}, "film's_strain_energy_eV": 1.11, "atoms_within_3.6_Å_of_the_guest_xyz": "H -0.93 0.63 -1.50; H -0.57 -1.71 0.82; H 1.46 -0.86 -1.66; Si 2.36 0.33 0.45; H -0.27 -0.86 2.36; H -2.66 0.46 0.15; Si 0.11 0.98 -2.60; H 0.03 2.70 0.72; C 1.34 -0.47 -2.67; H 0.91 -2.63 -1.37; H -1.10 2.26 1.98; C 0.60 -1.17 2.92; Si 1.76 0.29 2.70; Si -0.25 -3.18 0.65; H 1.04 -2.01 2.40; C -0.93 2.96 1.16; H 0.87 1.46 2.92; C 1.24 -3.23 -0.52; H -1.71 2.69 -1.44; H -2.19 0.42 2.77; C -3.31 1.35 0.17"}, "highest_top": {"distance_from_the_lowest_site_Å": 3.7, "film's_bonds_changed_since_then": "none", "neighbours_Å": "H 1.93, H 2.18, H 2.20, H 2.36", "cell's_moment_μB": 1.0, "guest's_Hirshfeld_moment_μB": 0.02, "lowest_empty_level": {"over_the_film's_valence_edge_eV": 1.48, "share_on_the_guest": 0.35}, "film's_strain_energy_eV": 1.19, "atoms_within_3.6_Å_of_the_guest_xyz": "H -1.74 -0.78 0.29; H 0.22 -1.17 1.83; H 1.02 -0.31 -1.93; H 1.87 -1.28 -0.63; C 1.91 -0.91 -1.67; H -1.31 -0.38 -2.37; H -1.40 1.34 -1.99; Si -2.83 0.07 -0.46; H 0.21 2.11 1.98; C -2.00 0.43 -2.11; H -0.12 -2.93 -0.20; H -0.70 2.77 -0.74; C 0.83 -2.04 2.13; H 1.31 1.63 -2.30; H 2.18 2.28 0.55; C -2.87 1.65 0.54; Si -1.56 2.97 0.47; H 2.36 -0.05 2.56; H -2.04 -2.43 -1.48; C -0.48 2.96 1.96"}, "hops": [{"top_eV": 1.47, "neighbours_at_the_top_Å": "H 1.93, H 2.18, H 2.20, H 2.36", "next_site_eV": 0.81, "neighbours_there_Å": "H 1.88, H 1.93, H 2.15, H 2.27", "guest_moves_Å": 6.2, "film's_largest_move_Å": 0.4, "lesser_sites_passed": 4}, {"top_eV": 1.14, "top_is": "a site with next to no barrier beside it", "neighbours_at_the_top_Å": "H 1.81, H 1.87, H 2.27, H 2.33, C 2.36", "next_site_eV": 1.14, "neighbours_there_Å": "H 1.81, H 1.87, H 2.27, H 2.33, C 2.36", "guest_moves_Å": 5.2, "film's_largest_move_Å": 0.4, "lesser_sites_passed": 1}], "film's_bonds_changed_at_the_end": "none", "lasting_change_in_the_film_eV": 0.0}}, "cell 3": {"search": "127 pulls and 9 bands met 38 sites and 7 converged saddles, in 5,088 force calls, of which the last 3,700 gained little or nothing.", "barrier_eV": {"r²SCAN": 0.74, "r²SCAN+rVV10": 0.74, "PBEsol": 0.56, "HSE06": 0.79, "DD-PBE0": 0.79}, "r²SCAN": {"lowest_site": {"film's_bonds_changed": "none", "neighbours_Å": "H 2.09, H 2.32", "cell's_moment_μB": 1.0, "guest's_Hirshfeld_moment_μB": 0.56, "highest_filled_level": {"over_the_film's_valence_edge_eV": 1.05, "share_on_the_guest": 0.45}, "lowest_empty_level": {"over_the_film's_valence_edge_eV": 1.94, "share_on_the_guest": 0.4}, "film's_strain_energy_eV": 0.03, "atoms_within_3.6_Å_of_the_guest_xyz": "H 0.58 -1.20 1.61; H -1.26 -1.89 -0.47; H -1.36 0.90 2.13; H 2.32 0.57 1.30; H 0.89 -2.01 -1.62; H 0.65 2.54 -1.36; H -2.01 -1.83 1.61; H -1.97 -1.37 -2.14; H 2.45 -2.17 -0.13; H 0.16 3.28 0.09; Si 1.08 -2.63 1.77; H 2.74 1.47 -1.54"}, "highest_top": {"distance_from_the_lowest_site_Å": 4.0, "film's_bonds_changed_since_then": "none", "neighbours_Å": "H 1.89, H 2.15, H 2.26", "cell's_moment_μB": 1.0, "guest's_Hirshfeld_moment_μB": 0.44, "highest_filled_level": {"over_the_film's_valence_edge_eV": 1.95, "share_on_the_guest": 0.32}, "film's_strain_energy_eV": 0.28, "atoms_within_3.6_Å_of_the_guest_xyz": "H 0.77 -1.73 0.05; H -1.80 -0.97 0.65; H 0.77 2.06 0.54; H -2.01 0.91 -1.14; H 2.24 1.18 0.05; C 1.71 2.13 0.00; H -1.35 1.57 1.81; H 1.47 2.31 -1.06; H -0.22 -1.19 -2.75; H 0.99 1.56 2.43; C -2.18 -1.99 0.83; C -2.10 0.79 -2.22; H -1.68 -2.35 1.73; H -1.40 1.49 -2.69; Si 1.28 -3.15 -0.18; H 1.92 -2.03 -2.08; Si -1.68 -0.91 -2.92; H -0.79 3.46 -0.18"}, "hops": [{"top_eV": 0.74, "neighbours_at_the_top_Å": "H 1.89, H 2.15, H 2.26", "next_site_eV": 0.0, "neighbours_there_Å": "H 2.12, H 2.16", "guest_moves_Å": 8.3, "film's_largest_move_Å": 0.1}, {"top_eV": 0.2, "neighbours_at_the_top_Å": "H 1.99, H 2.02, H 2.31", "next_site_eV": 0.0, "neighbours_there_Å": "H 2.09, H 2.32", "guest_moves_Å": 3.4, "film's_largest_move_Å": 0.1}], "film's_bonds_changed_at_the_end": "none", "lasting_change_in_the_film_eV": 0.0}}}, "doubts": ["Some of these results are doubtful; see the notes after them."], "notes_on_the_results": {"doubts": ["At the highest top in cell 2, in r²SCAN, r²SCAN+rVV10, PBEsol, HSE06 and DD-PBE0, much of the spin lies in the film, away from the guest."]}, "run_times": ["further relaxations at one charge, in r²SCAN at the searches' cutoff, in our DFT code, 3 runs (145 atoms): 84 to 95 s each on one H100.", "a stretch of the search for hops, in r²SCAN at the searches' cutoff, in our DFT code, 4 runs (145 atoms): 662 to 876 s each on one H100.", "single points in r²SCAN, with the search for lower states, in our DFT code, 7 runs (144 to 145 atoms): 79 to 294 s each on 8 vCPUs (AMD EPYC 9755).", "single points in r²SCAN, then r²SCAN+rVV10, then PBEsol, with the search for lower states, in our DFT code, 7 runs (145 atoms): 147 to 275 s each on 8 vCPUs (AMD EPYC 9755).", "single points in HSE06, then DD-PBE0, with the search for lower states, in our DFT code, 7 runs (145 atoms): 21 to 33 s each on one H100.", "relaxations of the film with the guest taken out, in r²SCAN at the searches' cutoff, in our DFT code, 3 runs (144 atoms): 105 to 151 s each on 4 vCPUs (AMD EPYC 9755).", "searches for saddles and their ends with a learned potential, and not DFT, 2 runs (145 atoms): 309 to 350 s each on one shared H100.", "saddles from proposed paths, in r²SCAN at the searches' cutoff, in our DFT code (145 atoms): 209 s on one H100.", "bands that could complete a lower chain, in r²SCAN at the searches' cutoff, in our DFT code (145 atoms): 29 s on one H100."]}